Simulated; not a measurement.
{"formula": "LaYIn", "space_group": "I4mm", "property": "relaxed structure and formation energy", "method": {"name": "r²SCAN", "program": "dft", "known_error": "On alloys and other crystals with few anions or none in our tests, it missed measured formation enthalpies by 0.05 eV per atom and volumes by 1.5% on average. Its competing phases and elements may have used any of our builds. Put on one zero, their energies agreed within 0.13 meV per atom in nine of ten, but about one magnetic run in fifty ended in another state."}, "notes": ["A learned potential took the relaxation's first steps, and DFT finished it. No distortion of lower symmetry was looked for, except any that an order of spins or orbitals brings, so the crystal may be unstable against one.", "The hull is built from a list of measured and predicted phases of these elements, in the same method. Most of those were relaxed by a learned potential and then loosely by DFT, which in a few left the potential's cell as it was.", "In our tests the cohesive energies of 22 transition metals missed by 0.4 eV per atom on average, and a compound carries its elements' errors in proportion.", "The states at the Fermi level are averaged over about 0.1 eV.", "The formation energy is relative to double hcp La, hcp Y (ferromagnetic in r²SCAN, unlike the real metal; the moments lower that metal by about 40 meV per Y atom) and tetragonal In.", "Our list of phases has no other structure of this formula, so none was compared."], "caution": "Some of these results are doubtful; see the notes after them.", "structure": {"cell": {"a": 3.896, "c": 12.533}, "sites": [["La", "2a", 0, 0, 0], ["Y", "2a", 0, 0, 0.3013], ["In", "2a", 0, 0, 0.6679]], "relaxed_in": "r²SCAN", "before_relaxation": {"source": "a calculated one from the Alexandria database", "space_group": "I4mm", "cell": {"a": 3.637, "c": 14.185}, "sites": [["La", "2a", 0, 0, 0], ["Y", "2a", 0, 0, 0.3036], ["In", "2a", 0, 0, 0.662]]}}, "values": {"formation_energy_eV_per_atom": -0.417, "energy_above_hull_meV_per_atom": 86, "cohesive_energy_eV_per_atom": 3.9, "band_gap_eV": 0.0, "states_at_fermi_level_per_eV_per_atom": 0.58, "unenhanced_sommerfeld_coefficient_mJ_per_K2_per_mol_of_atoms": 1.37, "density_g_per_cm3": 5.98, "volume_Å3_per_atom": 31.71, "magnetic_order": "antiferromagnetic", "kind_of_order_is_decided_in_this_method": true, "net_moment_μB_per_formula_unit": 0.0, "dimensions_of_bonding": 3, "is_polar": true, "nearest_neighbours_Å": {"Y–In": 3.22, "La–In": 3.47}, "neighbours": {"La": "4 In at 3.47 Å, 5 Y (4 at 3.71 and 1 at 3.78 Å) and 4 La at 3.90 Å", "Y": "4 In at 3.22 Å, 5 La (4 at 3.71 and 1 at 3.78 Å) and 4 Y at 3.90 Å", "In": "4 Y at 3.22 Å and 4 La at 3.47 Å"}, "shortest_distances_of_other_pairs_Å": {"In–In": 3.9}, "lowest_mixture_of_other_formulas": [{"formula": "Y3In2", "space_group": "I4/mcm", "share_of_atoms": 0.556, "formation_energy_eV_per_atom": -0.592, "structure_is_by_analogy": true}, {"formula": "La3In", "space_group": "P6_3/mmc", "share_of_atoms": 0.444, "formation_energy_eV_per_atom": -0.392, "structure_is_by_analogy": true}], "energy_above_that_mixture_meV_per_atom": 86}, "notes_on_the_results": {"notes": ["The crystal's relaxation moved far from the starting structure.", "The La₃In in the mixture lies 6 meV per atom below a measured form, which is in space group Pm-3m (COD 1538828).", "Only some starts reach its moments, and DFT often gives such a metal moments that the real one lacks, so this one's may not be real."]}, "run_times": {"relaxation_and_ground_state": ["The learned potential PET-MAD, first guess at the structure, which DFT may not use (3 atoms): 9 s on 4 vCPUs (Intel Xeon).", "r²SCAN single point, 25 runs: from 6 s (3 atoms, 400 k-points, light settings) to 34 s (6 atoms, 486 k-points, spin-polarised) on 4 vCPUs (Intel Xeon), summing to 7.2 min.", "r²SCAN single point, 3 runs (6 atoms, spin-polarised): from 5 s (288 k-points, light settings) to 38 s (540 k-points) on 16 vCPUs, summing to 67 s.", "r²SCAN relaxation, 2 runs (3 atoms, 400 k-points, 5 steps): 13 s and 31 s (spin-polarised) on 4 vCPUs (Intel Xeon).", "r²SCAN relaxation, 5 runs: from 13 s (3 atoms, 2,304 k-points, spin-polarised, 5 steps) to 32 s (3 atoms, 2,352 k-points, 4 steps) on 16 vCPUs, summing to 1.8 min.", "r²SCAN single point (3 atoms, 400 k-points, spin-polarised, light settings): 36 s on 4 vCPUs (Intel Xeon).", "r²SCAN single point with band energies (6 atoms, 486 k-points, bands at 126 k-points, spin-polarised): 34 s on 16 vCPUs (Intel Xeon).", "Together these used 90 vCPU-minutes."]}}